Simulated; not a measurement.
{"formula": "Rb3NaTe2", "space_group": "Ibam", "property": "orbital make-up of the electronic states", "method": {"name": "r²SCAN+rVV10, with Löwdin's projections of the states", "program": "our DFT code", "known_error": "In our tests on 61 crystals, our DFT code and VASP agreed within 0.05 eV on a centre and 1 point on a share nine times in ten, but another choice of orbitals often changes a share by 10 to 60% of itself, and typically moves a centre by 0.1 eV, or by 0.3 for an early metal's d and 0.7 for a metal's p."}, "notes": ["Our DFT code projects the states on free atoms' orbitals, made orthogonal by Löwdin's method, and our own script averages over energy, so counts and shares are approximate.", "A shell's centre is the mean energy of the middle 80% of its filled states, over all its element's atoms, and its marks are the means around their 10% and 90% points. Its count includes its share of the bonds, so a formally empty shell has one too.", "Energies are from the valence-band top, and states are counted down to −17 eV. A shell may have gaps between its marks, so its centre is a mean and needn't be a level. Weight in a distant band can pull a mark far out, and the centre too.", "The shares of the highest filled and the lowest empty state are means over any states that are degenerate with them. Those within 0.3 eV can differ, since a flatter band nearby can outweigh that state.", "These states are calculated without spin–orbit coupling, which would split Rb 4p and Te 5p.", "The remaining notes are on the crystal's structure and ground state.", "The gap in r²SCAN+rVV10 is typically 20 to 30% too narrow, by our tests.", "With spin–orbit coupling a gap in r²SCAN+rVV10 is usually too narrow, so it needn't be nearer the real one than the gap without."], "caution": "Some of these results are doubtful; see the notes after them.", "values": {"filled_shells": {"Rb 4p": {"electrons_per_atom": 6.0, "centre_eV": -11.05, "lower_mark_eV": -11.3, "upper_mark_eV": -10.9}, "Te 5s": {"electrons_per_atom": 1.8, "centre_eV": -8.84, "lower_mark_eV": -9.3, "upper_mark_eV": -8.8}, "Te 5p": {"electrons_per_atom": 5.3, "centre_eV": -0.45, "lower_mark_eV": -1.1, "upper_mark_eV": -0.1}}, "shares_within_0.3_eV_of_the_valence_band_top_percent": {"Te 5p": 95, "the rest": 5}, "shares_within_0.3_eV_of_the_conduction_band_bottom_percent": {"Te 5s": 21, "Te 5p": 5, "the rest": 74}, "shares_of_the_highest_filled_state_percent": {"Te 5p": 96, "the rest": 4}, "shares_of_the_lowest_empty_state_percent": {"Te 5s": 23, "the rest": 77}}, "structure": {"cell": {"a": 7.969, "b": 17.207, "c": 7.384}, "sites": [["Rb", "4a", 0, 0, 0.25], ["Rb", "8j", 0.2246, 0.322, 0], ["Na", "4b", 0.5, 0, 0.25], ["Te", "8j", 0.2152, 0.6141, 0]], "relaxed_in": "r²SCAN+rVV10", "starting_structure": "a calculated one from the Alexandria database"}, "ground_state": {"method": "r²SCAN+rVV10", "program": "our DFT code", "energy_above_hull_meV_per_atom": 42, "magnetic_order": "none"}, "notes_on_the_results": {"notes": ["The highest energy at which Rb 4p holds most of the states is −10.67 eV, and the next band begins 1.55 eV above that.", "The rest of the states lies in shells that aren't named, such as most elements' outer s, or in no orbital, as between the atoms. At the conduction-band bottom it is so large that the named shells are a poor description. Most metals' empty p shells aren't projected on, so their neighbours' counts and shares take in part of that weight."]}, "run_times": {"this_property": ["Our DFT code, r²SCAN+rVV10 single point with density of states (12 atoms, 4×4×4 k-mesh, 8×8×8 k-mesh for the density of states): 58 s on 16 vCPUs (Intel Xeon)."]}}